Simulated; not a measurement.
{"step": "Ru(acac)3* + O* → Ru(CH3C(O)CHC(CH2)O)(acac)2* + OH*", "covered_by": "O*, 8 in the cell, or 5.0 a nm²", "abbreviations": {"acac": "acetylacetonate, C5H7O2"}, "face": "Ru(0001)", "about": "Part of a network of reactions for the thermal atomic layer deposition of Ru on itself. The slab was cut from the crystal at rev-vdW-DF2's lattice (a = 2.711, c = 4.276 Å), and is 6.4 Å thick, with its lowest 50% of atoms held. In rev-vdW-DF2's tests of this slab with Cl, CO and an adatom, a finer k-mesh than the energies' moved an energy of adsorption by up to 0.01 eV (0.5%), a wider cell (where the site was the same) by 0.01 eV (0.6%), and more held layers by 0.07 eV (3.3%), where the percentages are of those energies' mean size.", "method": "Plane-wave PAW DFT in our DFT code. rev-vdW-DF2 made the structures and vibrations, from starts that learned potentials proposed, and r²SCAN+rVV10, optB88-vdW and RPBE are single points on those structures. optB88-vdW is close kin to rev-vdW-DF2, so their agreement shows little. RPBE has no dispersion, so it binds large fragments too weakly, to the slab and to each other. A star marks what is adsorbed. Energies are electronic, with no zero-point energy unless they say so. PET-MAD ran with D3 dispersion. The slab is Ru100, with its lowest 50 atoms held, in a cell of 1.59 nm² by 27.5 Å, with a dipole correction. Its k-mesh is 2×2 shifted for structures and 3×3 shifted for energies, which are extrapolated from a Gaussian smearing of 0.2 eV. Each energy had a search for lower electronic states. rev-vdW-DF2's also tested for a magnet, and the other methods have spin only where it found one. In a bond or a structure the slab's atoms are marked (s) and the layer's (l), and z is from the slab's highest atom under the layer alone. Atoms count as bonded within 1.22 times the sum of their covalent radii plus 0.1 Å, and hollows of different stacking aren't told apart. Wavenumbers are with the slab held still, so by the reduced mass the stretch of a bond to one of its atoms is too low, by up to about half where that atom is much the lighter. The layer is held still too, so the stretch of a heavy atom's bond to one of its light atoms can be several times too low. The layer's copies are spectators, and whatever the equation names is added to them. Every structure has that same count, which stay whole on the slab but are arranged anew, and its energy is taken against the layer alone, as its own search arranged it, which needn't be the lowest way. What is added can squeeze the spectators into the rest of a small cell, which can cost more than on a wide face at this coverage. Only a metal atom that is added, bare or in a complex, may bond to spectators, and not if one of its ligands is their like. Any other bond to one counts as another species, and so as another step. Whether such a layer would form, or last at a process's temperature, isn't tested here. Each reactant and product is at its lowest found, in a cell of its own with the whole layer. But Ru(acac)3* was sought by landing the free molecule, so a lower form may lie behind a barrier. A path may pass through such a form, and the values still count from the given one.", "the_layer_alone_in_rev-vdW-DF2": {"copies_by_their_bonds": {"O to 3 Ru": 8}}, "search": "The learned potential PET-MAD began 18 scans and 40 guesses with the bonds half made, tried tops in 80 further arrangements of the spectators, and refined the lowest. Another search began from a low pose of Ru(acac)3* that DFT had relaxed. DFT tried only the lowest few paths, and a lower one may exist. Moves between sites, of the spectators too, are taken to be faster than the step.", "known_errors": ["Against 15 barriers of small molecules on Ru, Rh, Ir and NiAl, derived from measurements (three are those of functionals that match molecular beams, one of them RPBE), the mean absolute error was 0.41 eV (46% of the mean size) in rev-vdW-DF2, 0.50 (55%) in r²SCAN+rVV10, 0.35 (39%) in optB88-vdW and 0.16 (18%) in RPBE. On average rev-vdW-DF2 put the 7 from the gas 0.56 eV (77%) too low, the 5 splittings on the surface 0.29 eV (31%) too low and the 3 recombinations 0.28 eV (22%) too high. In rev-vdW-DF2, 29 differences between them of over 0.2 eV (0.87 on average) were 58% off, and 86% had the right sign. So rev-vdW-DF2 missed our pass mark (0.2 eV and 25%, with differences under 50% off and 85% right in sign). RPBE met it. Trends between faces are barely tested. No measured case had a halogen, a precursor or a large ligand, or was on Mo or a silicide.", "In all 26 whole reactions that were checked against tabulated enthalpies (of metal halides, carbonyls and RuO₄), all four methods put the way from the gaseous precursor to the film too far uphill, by a mean 1.6 to 1.9 eV a molecule (47% to 57% of the mean size). Their spread doesn't show this error, and how it's shared among the steps is unknown.", "That check is of clean faces. Among spectators only two values were checked, water's binding among O on Ru and CO's barrier to burning among O on Rh (with 0.44 of a layer, against the measured 0.5), and the mean absolute error was 0.18 eV (20% of the mean size) in rev-vdW-DF2, 0.33 (37%) in r²SCAN+rVV10, 0.18 (21%) in optB88-vdW and 0.27 (30%) in RPBE. These are too few for a pass.", "A lower arrangement may exist. A fragment that is no step's reactant has seldom had such a start.", "Of 161 random states and tops on covered faces, a search twice as long from another seed found one lower by over 0.1 eV for 29 (18%), by 1.12 eV at most, and only a higher one for 25. It found one for 1 of the 2 that had none.", "In 14 random cases with no spin in the narrower cells, VASP's r²SCAN+rVV10 gave the saddles' heights over their two ends within 0.008 eV of this program's on average (1.0% of their mean size), and 0.04 eV at worst."], "outcome": "The top is a saddle that was converged on DFT's forces, with a negative curvature along its mode. DFT relaxations from its two sides gave the structures before and after it. Those could stop at 0.05 eV/Å, so either may be a shelf and no true minimum.", "top_above_the_reactants_eV": {"covered": {"rev-vdW-DF2": 0.95, "r²SCAN+rVV10": 1.23, "optB88-vdW": 0.96, "RPBE": 1.12, "range": "0.28 eV, 26% of their mean size (0.28 eV without RPBE)"}, "clean": {"rev-vdW-DF2": 1.26, "r²SCAN+rVV10": 1.28, "optB88-vdW": 1.26, "RPBE": 1.16}}, "rise_of_the_top_from_the_clean_face_eV": {"rev-vdW-DF2": 0.92, "r²SCAN+rVV10": 1.02, "optB88-vdW": 0.98, "RPBE": 1.51, "range": "0.59 eV, 53% of their mean size (0.10 eV without RPBE)", "signs": "agree"}, "rates": {"about": "By transition-state theory, at kT/h over the highest in free energy of the top and the two sides, with no tunnelling, diffusion or count of equivalent paths. Where two fragments meet, a constant is per site, and is to be multiplied by both coverages. The adsorbate's atoms vibrate harmonically on a rigid slab, with imaginary modes and those under 50 cm⁻¹ raised to that, which understates the entropy of what is loosely bound. They leave out the layer's own vibrations and the entropy of its arrangements. The products apart have no energy here, so no rise to them is counted.", "°C": [200, 300, 400], "forward": {"rev-vdW-DF2_zero_point_change_to_the_top_eV": -0.1, "rev-vdW-DF2_prefactor_over_the_top_at_300_°C_per_s": "3.3e+12", "log10_rate_constant_per_s": {"rev-vdW-DF2": [3.4, 5.0, 6.2], "r²SCAN+rVV10": [0.4, 2.6, 4.1], "optB88-vdW": [3.3, 5.0, 6.1], "RPBE": [1.6, 3.6, 5.0], "range": [3.0, 2.4, 2.1], "range_without_RPBE": [3.0, 2.4, 2.1]}}}, "in_rev-vdW-DF2": {"apart": {"Ru(acac)3*": "H to 1 Ru (×2); C to 1 Ru (×5); O to 1 Ru (×3)", "O*": "O to 3 Ru"}, "along_the_path": {"before": {"eV_against_the_top_on_the_structures_mesh": -0.82, "parting_C11–H14_Å": 1.16, "forming_H14–O44_Å": 2.43, "bonded": "Ru to 1 Ru; C to 1 Ru (×6); O to 1 Ru (×3); H to 1 Ru; O to 3 Ru"}, "top": {"eV_against_the_top_on_the_structures_mesh": 0.0, "parting_C11–H14_Å": 1.41, "forming_H14–O44_Å": 1.38, "bonded": "Ru to 1 Ru; C to 1 Ru (×6); O to 1 Ru (×3); O to 2 Ru"}, "after": {"eV_against_the_top_on_the_structures_mesh": -1.07, "parting_C11–H14_Å": 3.28, "forming_H14–O44_Å": 0.98, "bonded": "Ru to 1 Ru; C to 1 Ru (×5); O to 1 Ru (×3); O to 3 Ru"}}, "at_the_top": {"bonds_to_the_slab_Å": {"Ru1–Ru(s)": [3.12], "C6–Ru(s)": [2.45], "O7–Ru(s)": [2.1], "C8–Ru(s)": [2.18], "C10–Ru(s)": [2.38], "C11–Ru(s)": [2.32], "O15–Ru(s)": [2.09], "C34–Ru(s)": [2.2], "O35–Ru(s)": [2.01], "C36–Ru(s)": [2.24], "O44–Ru(s)": [2.03, 2.04]}, "own_bonds_Å": {"C2–C6": 1.51, "Ru1–O7": 2.06, "C6–O7": 1.36, "C6–C8": 1.43, "C8–C10": 1.46, "C10–C11": 1.47, "C11–H14": 1.41, "Ru1–O15": 2.1, "C10–O15": 1.37, "C16–C20": 1.5, "Ru1–O21": 2.02, "C20–O21": 1.28, "C20–C22": 1.42, "C22–C24": 1.39, "C24–C25": 1.5, "Ru1–O29": 2.0, "C24–O29": 1.3, "C30–C34": 1.52, "Ru1–O35": 2.09, "C34–O35": 1.42, "C34–C36": 1.5, "C36–C38": 1.45, "C38–C39": 1.5, "Ru1–O43": 2.03, "C38–O43": 1.27}, "bader_charge_e": -1.38, "bader_charges_e": {"Ru1": 1.45, "C2": 0.0, "C6": 0.51, "O7": -1.05, "C8": -0.1, "C10": 0.48, "C11": -0.22, "O15": -1.02, "C16": 0.01, "C20": 0.77, "O21": -1.05, "C22": -0.04, "C24": 0.68, "C25": 0.03, "O29": -1.05, "C30": 0.01, "C34": 0.34, "O35": -0.96, "C36": -0.16, "C38": 0.77, "C39": 0.01, "O43": -1.06, "O44": -0.87}, "work_function_eV": {"the_layer_alone": 5.69, "with_it": 4.26}, "wavenumbers_cm-1": "1485i 44 53 62 78 82 95 101 103 109 113 118 122 129 173 175 182 195 203 226 243 244 246 253 255 263 265 270 284 290 305 315 332 354 357 378 395 420 431 432 437 451 460 461 515 535 544 545 556 571 576 622 628 631 642 658 663 684 772 789 806 820 838 863 871 921 925 935 938 951 981 989 990 1000 1004 1010 1014 1015 1018 1060 1101 1146 1155 1178 1183 1186 1255 1272 1275 1319 1332 1341 1342 1344 1349 1351 1375 1380 1394 1407 1408 1415 1416 1419 1423 1425 1427 1440 1444 1475 1493 1538 2809 2900 2922 2935 2939 2949 2950 2982 2992 3001 3003 3010 3033 3036 3038 3046 3047 3052 3053 3110", "to_the_nearest_spectators_Å": ["H37–O(l) 2.26", "H31–O(l) 2.43", "H9–O(l) 2.55"], "structure_Å": "Ru1 0.00 0.00 2.75; C2 1.84 -3.65 2.69; H3 2.87 -4.02 2.75; H4 1.22 -4.41 2.17; H5 1.41 -3.56 3.70; C6 1.75 -2.29 2.06; O7 0.47 -1.86 1.97; C8 2.90 -1.44 2.08; H9 3.81 -1.89 2.48; C10 2.94 0.02 1.96; C11 4.18 0.73 2.33; H12 4.86 0.09 2.91; H13 3.95 1.69 2.81; H14 5.29 1.27 1.65; O15 1.79 0.75 1.94; C16 0.49 3.84 4.51; H17 -0.57 4.14 4.45; H18 1.00 4.32 3.65; H19 0.94 4.21 5.44; C20 0.62 2.36 4.35; O21 -0.24 1.82 3.57; C22 1.63 1.65 5.04; H23 2.25 2.22 5.73; C24 1.85 0.28 4.98; C25 2.84 -0.38 5.90; H26 2.33 -1.12 6.53; H27 3.35 0.35 6.55; H28 3.59 -0.92 5.31; O29 1.26 -0.56 4.19; C30 -3.86 0.96 2.99; H31 -3.83 2.04 2.82; H32 -3.44 0.75 4.00; H33 -4.90 0.62 2.97; C34 -3.04 0.21 1.96; O35 -1.73 0.76 1.86; C36 -3.01 -1.28 2.07; H37 -4.02 -1.70 2.16; C38 -2.22 -1.83 3.15; C39 -2.52 -3.21 3.67; H40 -1.78 -3.91 3.24; H41 -3.52 -3.55 3.37; H42 -2.40 -3.23 4.76; O43 -1.30 -1.19 3.75; O44 6.49 1.92 1.51; Ru(s) -1.21 0.59 -0.07; Ru(s) 2.83 -1.77 -0.08; Ru(s) 0.13 -1.78 -0.10; Ru(s) 4.18 0.59 0.01; Ru(s) 1.51 0.64 -0.12; Ru(s) -3.84 0.56 -0.06; Ru(s) -2.57 -1.77 -0.07; Ru(s) 6.93 0.66 -0.04; Ru(s) 5.62 2.89 -0.05; O(l) -5.22 -3.36 1.23; O(l) -4.02 3.78 1.13; O(l) 5.46 -3.37 1.21"}}, "notes": ["Some of the clean face's values are from a cell of another width."], "run_times": ["a search for a fragment's layers with the learned potential PET-MAD (137 atoms): 3,325 s on 16 vCPUs (AMD EPYC).", "anneals by molecular dynamics, and relaxations with a learned potential, and not DFT (108 atoms): 91 s on one shared H100.", "relaxations with a learned potential, and not DFT (108 atoms): 1 s on one shared H100.", "rev-vdW-DF2 relaxation of a slab in our DFT code, 4 runs (108 atoms): 76 to 169 s each on 16 vCPUs (AMD EPYC).", "rev-vdW-DF2 single point on a slab in our DFT code, with a search for lower electronic states, 3 runs (108 atoms): 48 to 780 s each on 16 vCPUs (AMD EPYC).", "a search for a fragment's poses with the learned potential PET-MAD (143 atoms): 813 s on 16 vCPUs (AMD EPYC).", "a search for a step's saddles with the learned potential PET-MAD, 3 runs (144 to 152 atoms): 1,585 to 2,466 s each on 16 vCPUs (AMD EPYC).", "a search for a fragment's poses among spectators with the learned potential PET-MAD (151 atoms): 675 s on 16 vCPUs (AMD EPYC).", "rev-vdW-DF2 search for a saddle and its ends in our DFT code, with the learned potential PET-MAD choosing the steps, 2 runs (152 atoms): 3,582 to 5,343 s each on 16 vCPUs (Intel Xeon).", "r²SCAN+rVV10 single point on a slab in our DFT code, with a search for lower electronic states, 2 runs (108 to 152 atoms): 284 to 1,001 s each on 16 vCPUs (AMD EPYC, Intel Xeon).", "optB88-vdW single point on a slab in our DFT code, with a search for lower electronic states, 2 runs (108 to 152 atoms): 93 to 571 s each on 16 vCPUs (AMD EPYC, Intel Xeon).", "RPBE single point on a slab in our DFT code, with a search for lower electronic states, 2 runs (108 to 152 atoms): 75 to 173 s each on 16 vCPUs (AMD EPYC).", "rev-vdW-DF2 single point on a slab in our DFT code, with a search for lower electronic states (152 atoms): 547 s on 32 vCPUs (AMD EPYC).", "a run of our DFT code that needed more memory, 8 runs (152 atoms): 427 to 2,337 s each on 16 vCPUs (AMD EPYC, Intel Xeon).", "rev-vdW-DF2 force constants of an adsorbate by finite differences in our DFT code, 8 runs (152 atoms): 1,321 to 2,818 s each on 32 vCPUs (AMD EPYC, Intel Xeon)."]}